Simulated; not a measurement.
{"formula": "Ba3V4S13", "space_group": "C2/c", "property": "refractive index and optical absorption", "method": {"name": "r²SCAN+rVV10 by independent particles, moved to HSE06's gap, without excitons, local fields, phonons or spin–orbit coupling", "program": "dft", "known_error": "In our tests on 54 crystals with direct gaps over 1.2 eV, it missed the refractive index measured below the gap by 3% on average, while Abbe numbers were about a quarter too high, and absorption near the edge was often only half the measured."}, "notes": ["The onsets share the error of HSE06's gap. We have no test on such crystals, and in our tests on other compounds of early transition metals HSE06 was usually wider than the measured gap, mostly an edge of absorption, by 0.4 to 1.0 eV.", "The remaining notes are on the crystal's structure and ground state.", "The gap in r²SCAN+rVV10 is typically 20 to 30% too narrow, by our tests."], "caution": "Some of these results are doubtful; see the notes after them.", "values": {"refractive_index_at_long_wavelengths": 2.64, "electronic_permittivity": 6.94, "refractive_index_at_589_nm": 3.25, "refractive_index_at_589_nm_by_polarisation": {"at 53° from a": 3.1, "at 27° from c": 3.27, "along b": 3.38}, "birefringence_at_long_wavelengths": 0.041, "birefringence_at_589_nm": 0.286, "abbe_number": null, "onset_of_direct_absorption_at_1_per_μm_eV": 2.01, "onset_above_band_gap_eV": 0.11, "onset_of_direct_absorption_at_10_per_μm_eV": 2.43, "direct_absorption_at_589_nm_per_μm": 6.3, "efficiency_of_an_ideal_solar_cell_0.5_μm_thick_by_direct_absorption_percent": 21.5}, "structure": {"cell": {"a": 18.999, "b": 10.754, "c": 11.48, "beta": 115.98}, "sites": [["Ba", "4e", 0, 0.0635, 0.25], ["Ba", "8f", 0.2214, 0.121, 0.6997], ["V", "8f", 0.0922, 0.1886, 0.0247], ["V", "8f", 0.1085, 0.4955, 0.3742], ["S", "4e", 0, 0.39, 0.25], ["S", "8f", 0.0283, 0.1483, 0.5547], ["S", "8f", 0.1023, 0.3945, 0.0309], ["S", "8f", 0.1506, 0.1432, 0.2256], ["S", "8f", 0.1506, 0.0893, 0.9334], ["S", "8f", 0.1519, 0.4016, 0.767], ["S", "8f", 0.1847, 0.3519, 0.4726]], "relaxed_in": "r²SCAN+rVV10", "starting_structure": "a calculated one from the Open Quantum Materials Database"}, "ground_state": {"method": "r²SCAN+rVV10", "program": "dft", "energy_above_hull_meV_per_atom": 110, "magnetic_order": "none"}, "notes_on_the_results": {"notes": ["Every transition is moved up by 0.66 eV, which makes the least direct gap 1.94 eV, as in HSE06. The band gap in HSE06 is 1.90 eV, and without phonons nothing is absorbed between the two.", "The transition across r²SCAN+rVV10's least direct gap, at Γ, is forbidden or nearly so: its Kane energy 2|p|²/m is under 0.01 eV. The first transition at that point whose mean Kane energy is 1 eV or more lies 1.15 eV higher.", "Some polarisation reaches 1 per μm at 1.99 eV, and at 2.18 eV all of them do, a spread of 0.19 eV. The first polarisation lies at 10° from c and the last at 37° from a, 89° apart.", "Up to 9 eV, the mean ε₂, smoothed by 0.1 eV, has a peak of 8.4 at 3.2 eV.", "Light of 589 nm lies above the direct gap, so the index there is the real part of a complex one, which we haven't tested and which can change fast with the wavelength. The mean index rises by 0.4766 from 656 to 486 nm, for an Abbe number of 4.7, which doesn't count, since the crystal absorbs at or near those wavelengths.", "Sunlight (AM1.5G) offers 17.0 mA/cm² above the band gap of 1.90 eV, of which a film 500 nm thick on a mirror, with no reflection at its front, absorbs 14.7. With only the radiative loss of a perfect absorber with that gap, a film's efficiency would be 21.5%."]}, "run_times": {"this_property": ["HSE06 single point with band energies (40 atoms, 9 k-points, bands at 5 k-points): 1.8 min on 32 vCPUs (Intel Xeon).", "r²SCAN+rVV10 single point with independent-particle optics (40 atoms, 3×3×3 k-mesh, 419 bands, k·p interpolation between the k-points): 83 s on 16 vCPUs (Intel Xeon).", "r²SCAN+rVV10 single point with independent-particle optics (40 atoms, 3×3×3 k-mesh, 1 k-point for the optics, 130 empty bands): 1.9 min on 16 vCPUs (Intel Xeon).", "Together these used 1.8 vCPU-hours."]}}